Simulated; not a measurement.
{"formula": "Mg3RhIr2In3", "space_group": "P-62m", "property": "orbital make-up of the electronic states", "method": {"name": "r²SCAN, with Löwdin's projections of the states", "program": "our DFT code", "known_error": "In our tests on 61 crystals, our DFT code and VASP agreed within 0.05 eV on a centre and 1 point on a share nine times in ten, but another choice of orbitals often changes a share by 10 to 60% of itself, and typically moves a centre by 0.1 eV, or by 0.3 for an early metal's d and 0.7 for a metal's p."}, "notes": ["Our DFT code projects the states on free atoms' orbitals, made orthogonal by Löwdin's method, and our own script averages over energy, so counts and shares are approximate.", "A shell's centre is the mean energy of the middle 80% of its filled states, over all its element's atoms, and its marks are the means around their 10% and 90% points. Its count includes its share of the bonds, so a formally empty shell has one too.", "Energies are from the Fermi level, and states are counted down to −12 eV, or −17 for In 5s and In 5p. A shell may have gaps between its marks, so its centre is a mean and needn't be a level. Weight in a distant band can pull a mark far out, and the centre too.", "Densities of states are of both spins, and are converged to about 5%, except beside narrow peaks and in dips. Those at the Fermi level are averaged over about 0.1 eV, so beside a steep edge they take in its tail.", "The rest of the states lies in shells that aren't named, such as most elements' outer s, or in no orbital, as between the atoms. Most metals' empty p shells aren't projected on, so their neighbours' counts and shares take in part of that weight.", "These states are calculated without spin–orbit coupling, which would split In 5p and Ir 5d."], "structure": {"cell": {"a": 7.661, "c": 3.139}, "sites": [["Mg", "3f", 0.3855, 0, 0], ["Rh", "1a", 0, 0, 0], ["Ir", "2d", "1/3", "2/3", 0.5], ["In", "3g", 0.7122, 0, 0.5]], "relaxed_in": "r²SCAN", "starting_structure": "a calculated one from the Alexandria database"}, "values": {"filled_shells": {"Rh 4d": {"electrons_per_atom": 8.6, "centre_eV": -2.37, "lower_mark_eV": -4.1, "upper_mark_eV": -1.2}, "Ir 5d": {"electrons_per_atom": 8.4, "centre_eV": -2.15, "lower_mark_eV": -3.7, "upper_mark_eV": -0.9}, "In 5s": {"electrons_per_atom": 1.3, "centre_eV": -6.16, "lower_mark_eV": -8.5, "upper_mark_eV": -1.8}, "In 5p": {"electrons_per_atom": 2.5, "centre_eV": -3.52, "lower_mark_eV": -6.8, "upper_mark_eV": -0.7}}, "states_at_the_fermi_level_per_eV_per_atom": 0.37, "mean_states_per_eV_per_atom_in_ranges_from_the_fermi_level": {"−1.5 to 0 eV": 0.6, "−0.3 to 0 eV": 0.38, "0 to 0.3 eV": 0.4, "0 to 1.5 eV": 0.36}, "shares_at_the_fermi_level_percent": {"In 5p": 37, "Ir 5d": 26, "Rh 4d": 12, "In 5s": 7, "the rest": 18}, "states_at_the_fermi_level_per_eV_per_atom_of_its_element": {"Rh 4d": 0.42, "Ir 5d": 0.43, "In 5s": 0.078, "In 5p": 0.41}}, "ground_state": {"method": "r²SCAN", "program": "our DFT code", "energy_above_hull_meV_per_atom": 81, "magnetic_order": "none"}, "notes_on_the_results": {"notes": ["Within 1.5 eV of the Fermi level the density of states, per eV and atom and averaged over about 0.1 eV, is highest (1.02) at −1.00 eV. Within 1.5 eV of the Fermi level it is lowest (0.24) at +1.20 eV."]}, "run_times": {"this_property": ["Our DFT code, r²SCAN single point with density of states (9 atoms, 396 k-points, 2,100-point k-mesh for the density of states): 26 s on 16 vCPUs (AMD EPYC)."]}}